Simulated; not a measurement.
{"material": "amorphous Al₅₄B₄₆ oxide", "family": "silicate glasses and oxynitrides", "design": {"base": "Al", "second": "B", "second_percent": 46, "third": null, "third_percent": 0, "fourth": null, "fourth_percent": 0, "nitrogen": 0}, "nominal_atomic_percent": {"Al": 21.6, "B": 18.4, "O": 60.0}, "method": "One cell of this glass, which learned potentials quenched from the melt and DFT then relaxed. One cell's values scatter about the glass's. Springs kept the hot anions from pairing. So fast a quench leaves more disorder than a real glass has, and the composition may really crystallise or unmix. VASP then calculated the cells in r²SCAN+rVV10 at one k-point, without spin. A cell counts as relaxed if no force is over 0.15 eV/Å. A learned potential proposes how the ions follow a strain or a field, and directions in which it slides are pinned. That can leave one cell's modulus a fifth too high. The moduli are Voigt's averages, an upper bound. Neighbours are counted within 1.32 times the cation's usual distance to its three nearest anions, and their means are over the cations. The mean bond length averages each kind of bond's median. The formation energy is from the elements' crystals and molecules, whose runs had their own cutoff and k-meshes, with no correction. The electrons' responses are plain r²SCAN's. The spectrum is of independent electrons on a finer mesh, with the empty bands raised by HSE06's shift. Tauc's line is fitted where α is 30,000 to 200,000 per cm, and no gap is given where it ends well below the cells' lowest transitions. The index is at 633 nm, from ε∞ in a finite field, with that spectrum's dispersion.", "check_against_measurements": {"summary": "Against measurements on dense films and bulk glasses of oxides and oxynitrides, this method's mean error, and its root-mean-square error in a change, were: density 1% low and 5% (45 cases); Young's modulus 18% low and 21% (29 cases); index 1% high and 3% (34 cases); dielectric constant κ 3% low and 37% (76 cases); Tauc gap 13% low and 23% (31 cases, and 1 with no value). Over amorphous materials of all sorts, they were 1% high and 2% for 50 bond lengths, and 1% high and 13% for 53 coordination numbers. No formation energy or thermal conductivity was compared.", "properties": {"density": {"bar": "met", "least_change_taken_as_resolved": "12%"}, "Young's modulus": {"bar": "missed, with an error in a change of 21% (23% among films), against a bar of 11% and 64% for predicting no change", "least_change_taken_as_resolved": "26%"}, "refractive index": {"bar": "missed, with an error in a change of 4.1% among films, against a bar of 3.5% and 19% for predicting no change", "least_change_taken_as_resolved": "7%"}, "dielectric constant κ": {"bar": "missed, with an error in a change of 37% (45% among films), against a bar of 15% and 90% for predicting no change", "least_change_taken_as_resolved": "57%"}, "Tauc gap": {"bar": "missed, with an error in a change of 23%, against a bar of 9% and 39% for predicting no change", "least_change_taken_as_resolved": "26%"}, "mean bond length": {"bar": "missed, with an error in a change of 2.7% among films, against a bar of 2% and 22% for predicting no change", "least_change_taken_as_resolved": "4%"}, "mean coordination number": {"bar": "missed, with an error in a change of 13% (15% among films), against a bar of 10% and 69% for predicting no change", "least_change_taken_as_resolved": "17%"}}}, "atoms_in_the_cell": {"Al": 22, "B": 18, "O": 60}, "density_g_per_cm3": 2.701, "youngs_modulus_gpa": 111.128, "mean_coordination": 3.9, "mean_bond_length_angstrom": 1.664, "formation_energy_ev_per_atom": -2.902, "bulk_modulus_gpa": 79.491, "shear_modulus_gpa": 43.855, "failures": [], "structure_from_the_learned_potential": {"cubic_cell_side_angstrom": 10.245, "positions_angstrom": {"Al": [[3.67, 6.931, 5.53], [1.769, 1.923, 9.885], [7.212, 7.086, 8.004], [1.127, 9.046, 9.99], [0.535, 0.797, 7.824], [7.836, 4.059, 1.796], [4.154, 7.715, 8.592], [4.285, 0.927, 1.058], [4.655, 1.78, 8.454], [9.883, 6.283, 6.49], [7.631, 7.391, 2.446], [0.297, 2.9, 1.781], [9.459, 3.785, 4.572], [3.819, 9.789, 3.995], [9.737, 4.431, 9.362], [4.854, 3.059, 2.815], [0.889, 6.485, 4.073], [0.736, 8.998, 5.204], [2.247, 3.465, 4.336], [2.613, 3.369, 7.244], [1.566, 0.225, 2.557], [5.556, 6.302, 1.12]], "B": [[5.849, 8.365, 4.083], [4.019, 4.959, 9.15], [5.537, 8.698, 0.636], [5.285, 3.494, 0.486], [7.207, 3.168, 9.033], [8.893, 1.004, 2.572], [6.4, 0.45, 2.968], [8.393, 8.899, 6.326], [6.193, 9.594, 7.483], [9.343, 7.146, 9.765], [0.038, 5.621, 1.479], [3.925, 1.544, 5.582], [8.575, 2.312, 7.072], [6.786, 4.114, 4.512], [2.373, 8.859, 7.533], [5.993, 5.393, 6.421], [0.01, 8.373, 2.303], [3.492, 5.615, 3.143]], "O": [[5.707, 9.654, 3.559], [9.87, 5.474, 4.872], [6.366, 5.636, 7.71], [1.05, 8.95, 1.53], [8.087, 3.811, 9.884], [10.056, 0.454, 2.964], [3.974, 2.248, 6.793], [9.404, 9.493, 5.723], [8.472, 7.522, 6.767], [8.87, 2.198, 1.87], [10.158, 8.078, 9.272], [6.299, 8.063, 1.566], [5.827, 8.273, 7.906], [6.957, 7.631, 4.063], [9.03, 2.813, 5.911], [9.155, 1.27, 7.696], [4.177, 2.785, 1.086], [0.786, 0.423, 9.534], [9.102, 7.986, 1.733], [7.732, 0.338, 2.911], [5.552, 1.405, 2.538], [0.954, 6.122, 2.277], [8.029, 7.039, 9.513], [3.56, 6.089, 8.639], [3.367, 10.24, 2.279], [9.859, 5.209, 7.831], [5.616, 3.55, 4.283], [3.308, 8.074, 6.888], [2.009, 9.769, 4.236], [7.259, 9.617, 6.615], [4.559, 8.096, 4.525], [6.994, 4.915, 5.597], [0.65, 3.221, 3.604], [9.999, 5.98, 0.14], [2.705, 6.295, 4.135], [4.842, 7.661, 10.234], [6.155, 3.642, 1.584], [0.979, 7.294, 5.815], [7.896, 3.896, 3.673], [0.204, 8.092, 3.639], [4.926, 4.9, 0.005], [7.465, 2.872, 7.744], [1.596, 1.701, 1.497], [2.026, 4.183, 5.878], [2.584, 8.728, 8.912], [4.753, 5.703, 5.98], [4.343, 0.297, 5.501], [1.448, 9.686, 6.966], [3.331, 2.1, 4.45], [3.444, 1.202, 9.652], [7.225, 5.815, 1.757], [5.598, 0.412, 7.969], [5.442, 9.992, 0.44], [4.372, 6.245, 2.4], [3.327, 4.248, 3.124], [5.9, 2.794, 9.51], [9.575, 4.514, 1.853], [1.531, 2.232, 7.999], [0.649, 3.37, 10.22], [3.589, 3.759, 8.668]]}}, "structure_relaxed_by_dft": {"cubic_cell_side_angstrom": 10.243, "positions_angstrom": {"Al": [[3.664, 6.93, 5.534], [1.769, 1.931, 9.89], [7.202, 7.093, 8.015], [1.144, 9.052, 9.991], [0.535, 0.799, 7.83], [7.839, 4.052, 1.802], [4.148, 7.71, 8.597], [4.281, 0.924, 1.051], [4.647, 1.795, 8.451], [9.872, 6.289, 6.487], [7.639, 7.388, 2.447], [0.299, 2.903, 1.783], [9.461, 3.789, 4.575], [3.818, 9.781, 3.986], [9.736, 4.435, 9.357], [4.841, 3.051, 2.83], [0.894, 6.485, 4.072], [0.732, 9.0, 5.2], [2.25, 3.46, 4.323], [2.611, 3.37, 7.239], [1.57, 0.227, 2.555], [5.567, 6.296, 1.116]], "B": [[5.851, 8.36, 4.088], [4.018, 4.959, 9.152], [5.544, 8.696, 0.638], [5.286, 3.493, 0.495], [7.207, 3.163, 9.032], [8.893, 0.996, 2.571], [6.396, 0.449, 2.971], [8.37, 8.894, 6.304], [6.174, 9.603, 7.475], [9.341, 7.161, 9.773], [0.036, 5.621, 1.481], [3.932, 1.542, 5.571], [8.575, 2.3, 7.061], [6.789, 4.112, 4.521], [2.374, 8.869, 7.529], [5.986, 5.389, 6.436], [0.021, 8.379, 2.301], [3.498, 5.622, 3.137]], "O": [[5.7, 9.646, 3.554], [9.867, 5.479, 4.867], [6.352, 5.637, 7.733], [1.066, 8.956, 1.528], [8.088, 3.81, 9.882], [10.057, 0.434, 2.953], [3.967, 2.247, 6.784], [9.387, 9.475, 5.694], [8.453, 7.516, 6.766], [8.869, 2.196, 1.874], [10.184, 8.07, 9.281], [6.313, 8.067, 1.565], [5.811, 8.277, 7.911], [6.968, 7.632, 4.064], [9.032, 2.797, 5.896], [9.15, 1.25, 7.685], [4.172, 2.781, 1.09], [0.79, 0.43, 9.539], [9.111, 7.982, 1.734], [7.73, 0.334, 2.916], [5.548, 1.405, 2.542], [0.962, 6.12, 2.276], [8.021, 7.086, 9.52], [3.539, 6.088, 8.652], [3.366, 10.234, 2.273], [9.856, 5.216, 7.83], [5.616, 3.546, 4.292], [3.301, 8.07, 6.886], [2.01, 9.779, 4.24], [7.231, 9.61, 6.59], [4.56, 8.088, 4.532], [6.996, 4.911, 5.614], [0.648, 3.212, 3.607], [9.969, 5.975, 0.144], [2.706, 6.299, 4.135], [4.852, 7.647, 10.233], [6.154, 3.641, 1.596], [0.976, 7.297, 5.819], [7.899, 3.899, 3.677], [0.219, 8.09, 3.637], [4.93, 4.899, 0.007], [7.47, 2.871, 7.741], [1.597, 1.706, 1.502], [2.032, 4.179, 5.866], [2.595, 8.741, 8.914], [4.749, 5.701, 5.982], [4.34, 0.29, 5.497], [1.439, 9.692, 6.964], [3.351, 2.105, 4.426], [3.441, 1.208, 9.651], [7.231, 5.812, 1.756], [5.585, 0.428, 7.959], [5.437, 9.99, 0.435], [4.388, 6.247, 2.399], [3.324, 4.252, 3.119], [5.903, 2.786, 9.513], [9.579, 4.507, 1.857], [1.526, 2.24, 7.998], [0.649, 3.374, 10.22], [3.609, 3.751, 8.656]]}}, "run_times": ["melt and quench on the learned potential PET-MAD-S 1.6, 6 runs (100 atoms): 4,538 to 5,126 s each on 4 vCPUs (Intel Xeon).", "r²SCAN+rVV10 relaxation in VASP, 6 runs (100 atoms): 172 to 455 s each on 16 vCPUs (AMD EPYC, Intel Xeon).", "r²SCAN response to a field in VASP, 4 runs (100 atoms): 468 to 3,882 s each on 16 vCPUs (AMD EPYC, Intel Xeon).", "r²SCAN+rVV10 force constants in VASP, 4 runs (100 atoms): 500 to 660 s each on 16 vCPUs (AMD EPYC).", "r²SCAN+rVV10 elastic constants in VASP, 6 runs (100 atoms): 543 to 813 s each on 16 vCPUs (AMD EPYC, Intel Xeon).", "HSE06 levels in VASP, 4 runs (100 atoms): 81 to 133 s each on 16 vCPUs (AMD EPYC, Intel Xeon).", "r²SCAN optical spectrum in VASP, 4 runs (100 atoms): 264 to 329 s each on 16 vCPUs (AMD EPYC, Intel Xeon).", "r²SCAN response to a field in VASP (again, by damped steps, as the Born charges had missed their sum rule) (100 atoms): 1,441 s on 16 vCPUs (AMD EPYC)."]}